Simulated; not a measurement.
{"formula": "Zr8C2N3", "space_group": "C2/m", "property": "electric field gradients and quadrupole couplings", "method": {"name": "r²SCAN", "program": "dft", "known_error": "In our tests on 74 crystals, 83 quadrupole couplings of various elements lay typically 10% from the measured ones, and within 25% four times in five, though small ones can be far off."}, "notes": ["The gradients are for atoms at rest. Vzz is the tensor's principal value of largest size. A coupling is the size of eQVzz/h, for the isotope's tabulated quadrupole moment Q (Stone, IAEA, INDC(NDS)-0833, 2021). A site's number counts its element's sites in the structure's order."], "caution": "Some of these results are doubtful; see the notes after them.", "values": {"sites": {"Zr1": {"Vzz_1e21_V_per_m2": -4.35, "asymmetry": 0.33, "isotope": "91Zr", "quadrupole_coupling_size_MHz": 18.5, "highest_NQR_line_MHz": 5.44}, "Zr2": {"Vzz_1e21_V_per_m2": -10.9, "asymmetry": 0.58, "isotope": "91Zr", "quadrupole_coupling_size_MHz": 46.2, "highest_NQR_line_MHz": 13.1}, "Zr3": {"Vzz_1e21_V_per_m2": 10.3, "asymmetry": 0.37, "isotope": "91Zr", "quadrupole_coupling_size_MHz": 43.9, "highest_NQR_line_MHz": 12.8}, "C": {"Vzz_1e21_V_per_m2": 0.38, "asymmetry": 0.19}, "N1": {"Vzz_1e21_V_per_m2": 1.46, "asymmetry": 0.76, "Vzz_axis": "along b", "isotope": "14N", "quadrupole_coupling_size_MHz": 0.72, "highest_NQR_line_MHz": 0.676}, "N2": {"Vzz_1e21_V_per_m2": -1.19, "asymmetry": 0.59, "Vzz_axis": "along b", "isotope": "14N", "quadrupole_coupling_size_MHz": 0.587, "highest_NQR_line_MHz": 0.526}}}, "structure": {"cell": {"a": 10.746, "b": 6.576, "c": 5.634, "beta": 91.41}, "sites": [["Zr", "4i", 0.1145, 0, 0.6781], ["Zr", "4i", 0.3803, 0, 0.3384], ["Zr", "8j", 0.1292, 0.2438, 0.1666], ["C", "4i", 0.2595, 0, 1.0009], ["N", "2a", 0, 0, 0], ["N", "4h", 0, 0.2491, 0.5]], "relaxed_in": "r²SCAN", "starting_structure": "a calculated one from the Alexandria database"}, "ground_state": {"method": "r²SCAN", "program": "dft", "energy_above_hull_meV_per_atom": 97, "magnetic_order": "none"}, "notes_on_the_results": {"notes": ["By Löwdin's projections, N1's p orbital along the axis of Vzz holds 1.38 electrons, and the two across it 1.40 each on average; N2's p orbital along the axis of Vzz holds 1.43 electrons, and the two across it 1.39 each on average. These counts move charge from anions to cations, so they compare only between sites with like neighbours, and to about 0.03 electron. In our tests an imbalance of under 0.2 electron followed the gradient poorly.", "At Zr1, Zr2, Zr3 and C, a coarser mesh of k-points may change the gradient by up to a quarter, or by 0.04 × 10²¹ V/m² where it is small."]}, "run_times": {"this_property": ["r²SCAN single point with electric field gradients, 2 runs (13 atoms): 14 s (480 k-points) and 24 s (1,000 k-points) on 16 vCPUs (AMD EPYC).", "r²SCAN single point (13 atoms, 480 k-points): 15 s on 16 vCPUs (AMD EPYC).", "Together these used 14 vCPU-minutes."]}}